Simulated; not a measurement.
{"formula": "Zn8TeSe7", "space_group": "F-43m", "property": "core-level shift in X-ray photoemission", "of": {"line": "Zn 2p", "reference": "zinc, in space group 194"}, "method": {"name": "r²SCAN without spin–orbit coupling, with a core electron taken out of one atom in a supercell of 64 atoms, and the valence electrons relaxed (ΔSCF). Our own script subtracts the reference crystal's result", "program": "VASP 6.6.1, with our DFT code and pydefect 0.10.1 for a charged supercell's images", "known_error": "In our tests on 31 lines of mostly covalent crystals with a gap and no oxygen or halogen, it missed the measured shifts by 0.3 eV on average, usually too high, and by about 0.9 in diamond, AlN and ZnS, while in ionic oxides most shifts were about 1 eV too high."}, "notes": ["The hole leaves the supercell charged. The screening part includes a correction of +0.27 eV for its periodic images, with the electrons' permittivity of 6.6 that our DFT code gives in r²SCAN.", "Counted from the valence band's top, as the known error's measurements of such crystals are too, a shift tells as much of that top as of the atom's charge. Counted from the Fermi level, as most spectra are, the line would lie higher by up to that top's real distance from the conduction band. The top is r²SCAN's, whose error differs between kinds of state, so a small shift between two crystals with unlike tops may be the functional's.", "If the valence band's top is mainly of the p states of Te, spin–orbit coupling would raise it, and the shift with it, by tenths of an eV.", "The sites of Zn are numbered as the structure lists them, and a value without a site is the mean over its atoms.", "A positive shift is a higher binding energy than the reference's. The initial-state part is from the level's depth in the ground state, and the screening part is positive where the hole is screened less well than in the reference. Satellites, vibrations and surfaces are left out.", "The level's depth is from the crystal's own cell, and the screening part from two runs of the supercell with the same settings, with the hole and without. There the hole's atom is a species of its own, and the others may have softer PAW files.", "The reference was calculated at its measured structure.", "The remaining notes are on the crystal's structure and ground state.", "The gap in r²SCAN is typically 20 to 30% too narrow, by our tests.", "With spin–orbit coupling a gap in r²SCAN is usually too narrow, so it needn't be nearer the real one than the gap without."], "values": {"binding_energy_from_the_valence_band_top_eV": 1021.36, "binding_energy_shift_eV": -0.44, "initial_state_part_eV": -1.54, "screening_part_eV": 1.1, "binding_energy_from_the_valence_band_top_by_site_eV": {"Zn1": 1021.29, "Zn2": 1021.42}, "binding_energy_shift_by_site_eV": {"Zn1": -0.51, "Zn2": -0.38}, "initial_state_part_by_site_eV": {"Zn1": -1.56, "Zn2": -1.53}, "screening_part_by_site_eV": {"Zn1": 1.05, "Zn2": 1.15}, "counted_from": "the valence band's top", "reference_counted_from": "the Fermi level"}, "structure": {"cell": {"a": 11.449}, "sites": [["Zn", "16e", 0.1299, 0.1299, 0.1299], ["Zn", "16e", 0.6247, 0.6247, 0.6247], ["Te", "4a", 0, 0, 0], ["Se", "4b", 0.5, 0.5, 0.5], ["Se", "24g", 0.5005, 0.25, 0.25]], "relaxed_in": "r²SCAN", "starting_structure": "an ordered model of a disordered alloy, made by putting other elements into a structure from the Materials Project or the Crystallography Open Database and relaxing it with the learned potential PET-OMat"}, "ground_state": {"method": "r²SCAN", "program": "our DFT code", "energy_above_hull_meV_per_atom": 13, "magnetic_order": "none"}, "run_times": {"this_property": ["Our DFT code, r²SCAN DFPT permittivity and Born charges with their ground state (16 atoms, 4×4×4 k-mesh, further k-points of its own for the field's response): 39 s on 16 vCPUs (AMD EPYC).", "pydefect, image-charge correction: 2 s on 4 vCPUs (AMD EPYC).", "Its runs, timed or not, include those on its reference."]}}